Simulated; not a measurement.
{"formula": "CuZrNS", "space_group": "R-3m", "property": "orbital make-up of the electronic states", "method": {"name": "r²SCAN, with Löwdin's projections of the states", "program": "our DFT code", "known_error": "In our tests on 61 crystals, our DFT code and VASP agreed within 0.05 eV on a centre and 1 point on a share nine times in ten, but another choice of orbitals often changes a share by 10 to 60% of itself, and typically moves a centre by 0.1 eV, or by 0.3 for an early metal's d and 0.7 for a metal's p."}, "notes": ["Our DFT code projects the states on free atoms' orbitals, made orthogonal by Löwdin's method, and our own script averages over energy, so counts and shares are approximate.", "A shell's centre is the mean energy of the middle 80% of its filled states, over all its element's atoms, and its marks are the means around their 10% and 90% points. Its count includes its share of the bonds, so a formally empty shell has one too.", "What a shell has below the lowest energy that is counted, as in the 2s bands of N, O and F, is left out, so its count can be short.", "Energies are from the valence-band top, and states are counted down to −12 eV. A shell may have gaps between its marks, so its centre is a mean and needn't be a level. Weight in a distant band can pull a mark far out, and the centre too.", "The shares of the highest filled and the lowest empty state are means over any states that are degenerate with them. Those within 0.3 eV can differ, since a flatter band nearby can outweigh that state.", "The rest of the states lies in shells that aren't named, such as most elements' outer s, or in no orbital, as between the atoms. Most metals' empty p shells aren't projected on, so their neighbours' counts and shares take in part of that weight.", "The remaining notes are on the crystal's structure and ground state.", "r²SCAN puts Cu's and Ag's filled d levels too high, so such a compound's gap is typically 0.6 to 1.1 eV too narrow, and can close."], "structure": {"cell": {"a": 3.666, "c": 29.365}, "sites": [["Cu", "6c", 0, 0, 0.1913], ["Zr", "6c", 0, 0, 0.3773], ["N", "6c", 0, 0, 0.304], ["S", "6c", 0, 0, 0.1091]], "relaxed_in": "r²SCAN", "starting_structure": "a calculated one from the Alexandria database"}, "values": {"filled_shells": {"Cu 3d": {"electrons_per_atom": 9.8, "centre_eV": -2.2, "lower_mark_eV": -4.2, "upper_mark_eV": -0.8}, "Zr 4d": {"electrons_per_atom": 2.1, "centre_eV": -4.15, "lower_mark_eV": -5.8, "upper_mark_eV": -1.7}, "N 2p": {"electrons_per_atom": 4.1, "centre_eV": -3.67, "lower_mark_eV": -5.4, "upper_mark_eV": -1.8}, "S 3p": {"electrons_per_atom": 4.9, "centre_eV": -4.31, "lower_mark_eV": -6.4, "upper_mark_eV": -0.8}}, "shares_within_0.3_eV_of_the_valence_band_top_percent": {"Cu 3d": 44, "S 3p": 43, "N 2p": 5, "Zr 4d": 5, "the rest": 3}, "shares_within_0.3_eV_of_the_conduction_band_bottom_percent": {"Zr 4d": 81, "N 2p": 8, "S 3p": 4, "Cu 3d": 2, "the rest": 5}, "shares_of_the_highest_filled_state_percent": {"S 3p": 55, "Cu 3d": 37, "N 2p": 4, "Zr 4d": 2, "the rest": 1}, "shares_of_the_lowest_empty_state_percent": {"Zr 4d": 80, "N 2p": 7, "S 3p": 5, "Cu 3d": 3, "the rest": 5}}, "ground_state": {"method": "r²SCAN", "program": "our DFT code", "energy_above_hull_meV_per_atom": 43, "magnetic_order": "none"}, "run_times": {"this_property": ["Our DFT code, r²SCAN single point with density of states (8 atoms, 9×9×9 k-mesh, 18×18×18 k-mesh for the density of states): 22 s on 16 vCPUs (AMD EPYC)."]}}